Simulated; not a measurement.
{"formula": "Nb3Pt", "space_group": "Pm-3n", "property": "electron–phonon coupling and superconductivity", "method": {"name": "Harmonic phonons and their coupling to the electrons by linear response in r²SCAN, without spin–orbit coupling, and then the isotropic Eliashberg equations, with an assumed μ* of 0.13, the conventional value (arXiv:cond-mat/9604124), which we take at the phonons' root mean square energy", "program": "dft", "known_error": "In our tests on 39 superconductors it gave 0.3 to 5.5 times the measured transition temperature, and typically 1.3 times, on 20 its λ was typically 1.5 times the value inferred from experiment, and a few metals that hardly superconduct, or don't, got transitions of up to 12 K."}, "notes": ["The mesh of phonons stands for a supercell 16 Å wide. The electrons' smearing of 0.4 eV, with which the phonons were calculated, can hide a weak charge-density wave. For the sums over the Fermi surface, the phonons and their coupling were interpolated onto a much denser mesh.", "Our own script gets the gap at 0 K, which is Δ and not 2Δ, from the isotropic transition by Mitrović's fit, the coherence length from that gap, and the penetration depth from λ and the plasma energy, as means over directions for a crystal without defects."], "caution": "Some of these results are doubtful; see the notes after them.", "structure": {"cell": {"a": 5.171}, "sites": [["Nb", "6c", 0.25, 0, 0.5], ["Pt", "2a", 0, 0, 0]], "relaxed_in": "r²SCAN", "starting_structure": "a measured one from the Crystallography Open Database"}, "values": {"electron_phonon_coupling_lambda": 2.38, "lambda_by_the_element_that_moves": {"Nb": 1.34, "Pt": 1.04}, "three_lowest_branches_share_of_lambda_percent": 38, "most_strongly_coupled_share_of_the_zone_that_gives_half_of_lambda_percent": 42, "superconducting_temperature_K": 27, "superconducting_temperature_at_other_mu_star_K": {"0.10": 29, "0.16": 24}, "superconducting_temperature_anisotropic_K": 25, "superconducting_temperature_by_mcmillans_formula_K": 22, "superconducting_temperature_by_allen_and_dynes_formula_K": 27, "superconducting_gap_meV": 5.7, "gap_spread_percent": 18, "london_penetration_depth_nm": 130, "coherence_length_nm": 1.9, "sommerfeld_coefficient_with_phonon_enhancement_mJ_per_K2_per_mol_of_formula_units": 50, "states_of_both_spins_at_fermi_level_per_eV_per_atom": 1.56, "plasma_energy_eV": 2.8, "root_mean_square_fermi_speed_1e6_m_per_s": 0.18, "coupling_weighted_logarithmic_mean_phonon_energy_meV": 13, "coupling_weighted_root_mean_square_phonon_energy_meV": 16, "lambda_times_mean_square_phonon_energy_meV2": 570, "phonon_energy_below_which_half_of_lambda_lies_meV": 12, "highest_phonon_energy_meV": 35}, "measured": ["Measured: superconducting temperature 10.9 K (A15, annealed at 900 C, order parameter 1.00).", "Measured: superconducting temperature 10.9 K (A15)."], "ground_state": {"method": "r²SCAN", "program": "dft", "energy_above_hull_meV_per_atom": 0, "magnetic_order": "none"}, "notes_on_the_results": {"notes": ["The density of states is averaged over much less than 0.1 eV, and a mean over that range differs from it.", "The anisotropic transition temperature is from equations that let the gap vary over the Fermi surface, and follow the density of states away from the Fermi level. At a quarter of that temperature, the middle 90% of the states at the Fermi level have gaps of 4.96 to 5.94 meV, a spread of 18% of their mean.", "With an eighth of the points on the mesh for the Fermi surface, λ comes out 3% lower, and the transition 0.3 K lower. The density of states on the mesh for the Fermi surface is 8% above the converged one, so λ is probably about as much too high. The figure that is given for the states at the Fermi level is the converged one, and not the mesh's. There were 2 runs, in which the phonons' mesh, the k-points and the Fermi surface's mesh stood for supercells of the following widths. At 16, 31 and 83 Å, the Fermi surface wasn't well resolved, and λ was 2.57. The run at 16, 31 and 114 Å gave this result. The phonons' own mesh wasn't refined. The phonons were calculated directly at none of the wavevectors that would double the primitive cell, so an instability there could be missed.", "Its λ is over 1.3, and one so large is often overstated. In our test, three compounds with one got about two to four times the λ that measurements give. The Fermi level lies on a narrow peak, where the density of states is 34% above its mean over about 0.2 eV either way. The smeared phonons don't feel that peak, and scattering would wash it out, so λ may be too high. Spin fluctuations are left out, and if they are strong here they would lower the transition, or remove it. Spin–orbit coupling is left out, which may matter with Pt."]}, "run_times": {"this_property": ["r²SCAN single point, 2 runs (8 atoms): 7 s (5×5×5 k-mesh) and 9 s (686 k-points) on 4 vCPUs (AMD EPYC).", "r²SCAN relaxation (8 atoms, 7×7×7 k-mesh, 2 steps): 7 s on 4 vCPUs (AMD EPYC).", "r²SCAN DFPT electron–phonon coupling with its ground state, Boltzmann resistivity and Eliashberg equations, 2 runs (8 atoms, 6×6×6 k-mesh, 3×3×3 q-mesh): 44 min (16×16×16 fine k- and q-mesh) and 46 min (22×22×22 fine k- and q-mesh) on 60 vCPUs (Intel Xeon).", "Together these used 90 vCPU-hours."]}}